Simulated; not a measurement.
{"formula": "Ba5Sb3H", "space_group": "I4/mcm", "property": "Bader charges", "method": {"name": "r²SCAN+rVV10, with Bader's analysis of the density", "program": "our DFT code", "known_error": "In our tests on over 100 crystals, our DFT code's and VASP's mean charges of an element differed by 0.01 e in the median, and by about 0.3 e at most, in perchlorates, where our DFT code's match a calculation with all the electrons."}, "notes": ["Sites are numbered by element in the order of the structure's list, and are given only where an element's atoms differ by 0.05 e or more.", "A Bader charge is not an oxidation state: in a salt it's usually smaller, and in an alloy it also counts how the atoms share the space.", "Our own script averages the atoms' charges, and gives any maximum of the density on a bond between two like atoms of a non-metal or metalloid to those atoms.", "The values leave out spin–orbit coupling.", "The remaining notes are on the crystal's structure and ground state.", "Without spin–orbit coupling, a narrow gap in r²SCAN+rVV10 of a compound of Sb, Te, Hg or Tl can be too wide as well as too narrow.", "With spin–orbit coupling a gap in r²SCAN+rVV10 is usually too narrow, so it needn't be nearer the real one than the gap without."], "structure": {"cell": {"a": 9.401, "c": 15.364}, "sites": [["Ba", "4c", 0, 0, 0], ["Ba", "16l", 0.1544, 0.6544, 0.1429], ["Sb", "4a", 0, 0, 0.25], ["Sb", "8h", 0.3492, 0.8492, 0], ["H", "4b", 0, 0.5, 0.25]], "relaxed_in": "r²SCAN+rVV10", "starting_structure": "a calculated one from the Alexandria database"}, "values": {"mean_charges_e": {"Ba": 1.27, "Sb": -1.87, "H": -0.76}, "charges_of_unlike_sites_e": {"Sb1": -1.96, "Sb2": -1.82}, "mean_basin_volumes_Å3": {"Ba": 31.2, "Sb": 56.4, "H": 14.2}}, "ground_state": {"method": "r²SCAN+rVV10", "program": "our DFT code", "energy_above_hull_meV_per_atom": 15, "magnetic_order": "none"}, "notes_on_the_results": {"notes": ["The remaining notes are on the crystal's structure and ground state.", "The crystal lies 15 meV per atom above another structure of this formula, one from our own calculations in space group P6_3/mcm."]}, "run_times": {"this_property": ["Our DFT code, r²SCAN+rVV10 single point with Bader charges (18 atoms, 75 k-points): 11 s on 16 vCPUs (AMD EPYC)."]}}